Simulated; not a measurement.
{"formula": "SrV10O15", "space_group": "Cmce", "property": "electronic permittivity and Born charges", "method": {"name": "HSE06 perturbation theory, with the ions held, on the structure from r²SCAN+U (U = 1 eV on V), in its magnetic order and averaged over that order's domains", "program": "dft", "known_error": "In our tests of HSE06 on 15 magnetic insulators, beside four in which it gave no value or didn't finish, the electronic permittivity was typically 6% from the measured one, and no crystal's mean error was much over 10%, except in two compounds of Eu, whose values were 20 and 51% too high."}, "notes": ["The indices and the reflectance, at normal incidence, hold well below the gap and above the vibrations, and the polarisability is by Clausius and Mossotti's relation. A single permittivity is a mean over directions, and the single index and the reflectance follow from the mean electronic permittivity. The principal indices are listed lowest first, and the birefringence is their spread.", "Tensors have x along a and y in the plane of a and b, and a Born tensor is that of the atom at its site's listed position, with a row for each direction of the field. An element's sites are numbered in the structure's order.", "The structure's stability wasn't tested in HSE06.", "The remaining notes are on the crystal's structure and ground state.", "In our tests on oxides, the gap in r²SCAN with a U missed measured ones by 0.5 eV on average, and was about as often too wide as too narrow.", "r²SCAN+U can choose the wrong magnetic order, or give one to a crystal that really has none."], "caution": "Some of these results are doubtful; see the notes after them.", "structure": {"cell": {"a": 11.558, "b": 10.162, "c": 9.466}, "sites": [["Sr", "4a", 0, 0, 0], ["V", "8f", 0, 0.1785, 0.3693], ["V", "16g", 0.1246, 0.0853, 0.6432], ["V", "16g", 0.2444, 0.1661, 0.1179], ["O", "4b", 0.5, 0, 0], ["O", "8d", 0.2588, 0, 0], ["O", "8e", 0.25, 0.3226, 0.25], ["O", "8f", 0, 0.1523, 0.7609], ["O", "16g", 0.122, 0.2612, 0.0048], ["O", "16g", 0.1252, 0.0875, 0.2561]], "relaxed_in": "r²SCAN+U (U = 1 eV on V)", "starting_structure": "a measured one from the Crystallography Open Database"}, "values": {"electronic_permittivity": 7.02, "refractive_index": 2.65, "principal_refractive_indices": [2.363, 2.374, 3.137], "birefringence": 0.773, "reflectance_below_the_gap": 0.204, "electronic_polarisability_Å3_per_formula_unit": 44.3, "electronic_permittivity_tensor": [[5.63, 0, 0], [0, 5.58, 0], [0, 0, 9.84]], "born_charges_e": [{"site": "Sr", "mean": 2.87, "tensor": [[2.78, 0, 0], [0, 2.73, 0.07], [0, 0.09, 3.1]]}, {"site": "V1", "mean": 3.99, "tensor": [[5.33, 0, 0], [0, 3.1, -0.05], [0, -0.02, 3.52]]}, {"site": "V2", "mean": 3.7, "tensor": [[3.42, -0.34, -0.49], [-0.17, 4.02, 0.02], [0.03, -0.08, 3.68]]}, {"site": "V3", "mean": 2.14, "tensor": [[1.77, -0.24, -0.17], [-0.35, 2.18, 0.19], [-0.15, -0.16, 2.48]]}, {"site": "O1", "mean": -2.29, "tensor": [[-2.27, 0, 0], [0, -2.16, -0.04], [0, 0.19, -2.45]]}, {"site": "O2", "mean": -3.08, "tensor": [[-1.67, 0, 0], [0, -2.84, -0.73], [0, -3.58, -4.72]]}, {"site": "O3", "mean": -1.39, "tensor": [[-1.74, 0, -0.74], [0, -2.5, 0], [-0.67, 0, 0.08]]}, {"site": "O4", "mean": -2.42, "tensor": [[-2.65, 0, 0], [0, -2.23, -0.89], [0, -0.65, -2.37]]}, {"site": "O5", "mean": -2.84, "tensor": [[-2.6, 0.24, -0.33], [0.38, -1.87, 0.08], [-0.51, 1.25, -4.06]]}, {"site": "O6", "mean": -1.7, "tensor": [[-2.36, -0.28, 0.09], [-0.18, -2.23, 0.06], [0.47, 0.14, -0.52]]}]}, "ground_state": {"method": "r²SCAN+U", "program": "dft", "energy_above_hull_meV_per_atom": 0, "magnetic_order": "antiferromagnetic", "kind_of_order_is_decided_in_this_method": false}, "notes_on_the_results": {"notes": ["Those differ slightly, which adds to the error of any difference between the runs, and can by itself fail a check.", "The field's first k-mesh was too coarse, so HSE06's response is from a finer one.", "Where the gap without exact exchange is narrow or closed, as it is here, HSE06's electronic permittivity can be far off.", "The remaining notes are on the crystal's structure and ground state.", "The magnetic order is undecided, since the lowest states are too close to rank with confidence.", "In its magnetic order, a distortion strains the crystal by up to 0.3% and shifts atoms by up to 0.02 Å, which is averaged out in the structure that is given."]}, "run_times": {"this_property": ["HSE06 single point (52 atoms, 16 k-points, spin-polarised): 80 min on 16 vCPUs (AMD EPYC).", "HSE06 DFPT permittivity and Born charges with their ground state (52 atoms, 16 k-points, spin-polarised): 8.5 h on 32 vCPUs (AMD EPYC).", "PBEsol+U single point, 3 runs (52 atoms, spin-polarised): from 21 s (16 k-points) to 84 s (72 k-points) on 16 vCPUs (AMD EPYC), summing to 2.2 min.", "PBEsol+U search for the lowest filling of the orbitals (52 atoms, 6 k-points, spin-polarised, light settings): 3.4 min on 16 vCPUs (AMD EPYC).", "PBEsol+U single point with band energies, 2 runs (52 atoms, 72 k-points, spin-polarised): 2.7 min (bands at 35 k-points) and 4.2 min (bands at 96 k-points) on 16 vCPUs (AMD EPYC).", "HSE06 DFPT permittivity and Born charges with their ground state (52 atoms, 60 k-points, further k-points of its own for the field's response, spin-polarised): 3.5 h on 32 vCPUs (Intel Xeon).", "Together these used 410 vCPU-hours."]}}